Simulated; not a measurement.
{"formula": "Mg4Ag3Au", "space_group": "R-3m", "property": "plasma frequency and Fermi velocity", "method": {"name": "r²SCAN", "program": "Our DFT code and BoltzTraP2 26.3.1", "known_error": "In our tests on 28 metals, its plasma frequencies missed the measured ones by 13% in the median and were mostly too high, most of all in the magnets Fe and FeSn, at 1.7 and 2.6 times the measured."}, "notes": ["BoltzTraP2 interpolated the bands from 1030 irreducible k-points. The sums over the Fermi surface are at 300 K, without spin–orbit coupling. The plasma frequency is Drude's, unscreened. All electrons are taken to have one mean free path λ, which isn't calculated. Correlations that make electrons heavier are left out."], "values": {"plasma_frequency_eV": 7.96, "rms_fermi_velocity_1e5_m_per_s": 12.8, "resistivity_times_mean_free_path_1e-16_ohm_m2": 10.2, "lowest_plasma_frequency_eV": 7.71, "highest_plasma_frequency_eV": 8.08, "resistivity_times_mean_free_path_along_best_axis_1e-16_ohm_m2": 9.9, "resistivity_times_mean_free_path_along_worst_axis_1e-16_ohm_m2": 11.0}, "structure": {"cell": {"a": 4.654, "c": 22.827}, "sites": [["Mg", "6c", 0, 0, 0.127], ["Mg", "6c", 0, 0, 0.3769], ["Ag", "3a", 0, 0, 0], ["Ag", "6c", 0, 0, 0.2524], ["Au", "3b", 0, 0, 0.5]], "relaxed_in": "r²SCAN", "starting_structure": "a calculated one from the Alexandria database"}, "ground_state": {"method": "r²SCAN", "program": "our DFT code", "energy_above_hull_meV_per_atom": 1, "magnetic_order": "none"}, "repeats": [{"of": "a sum over the Fermi surface", "report": ["Fermi surface at 300 K, on the structure that our DFT code relaxed, by BoltzTraP2 on VASP's bands in r²SCAN without spin–orbit coupling.", "The plasma frequency is 8.09 eV in the ab plane and 7.72 along c, with a root mean square of 7.97. The root-mean-square velocity is 12.9 × 10⁵ m/s. On its own k-mesh and at 300 K, this sum has 0.26 states per eV and atom at the Fermi level.", "With one mean free path for all electrons, the resistivity times that path is 9.89 × 10⁻¹⁶ Ω m² in the ab plane and 11.0 along c, with a harmonic mean of 10.2.", "Each run chooses its own uniform k-mesh, which here has 10,976 points, so part of any difference from another run may be the mesh's."], "run_times": {"this_calculation": ["BoltzTraP2, band interpolation and Boltzmann transport, 4 runs (8 atoms, 5 bands): from 14 s (144 irreducible k-points) to 24 s (1,030 irreducible k-points) on 4 vCPUs (AMD EPYC), summing to 72 s."]}}], "notes_on_the_results": {"notes": ["The plasma frequency is 8.08 eV in the ab plane and 7.71 along c, with a root mean square of 7.96. On their own k-mesh, these sums have 0.26 states per eV and atom at the Fermi level.", "The resistivity times λ is 9.90 × 10⁻¹⁶ Ω m² in the ab plane and 11.0 along c, with a harmonic mean of 10.2."]}, "run_times": {"this_property": ["Our DFT code, r²SCAN single point with band energies, 2 runs (8 atoms, 338 k-points): 11 s (bands at 58 k-points) and 29 s (bands at 144 k-points) on 4 vCPUs (AMD EPYC).", "Our DFT code, r²SCAN single point with band energies, 5 runs (8 atoms, 338 k-points): from 13 s (bands at 396 k-points) to 19 s (bands at 1,030 k-points) on 16 vCPUs (AMD EPYC), summing to 75 s.", "BoltzTraP2, band interpolation and Boltzmann transport, 4 runs (8 atoms, 5 bands): from 11 s (144 irreducible k-points) to 19 s (1,030 irreducible k-points) on 4 vCPUs (AMD EPYC), summing to 56 s.", "Together these used 26 vCPU-minutes."]}}